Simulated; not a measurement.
{"material": "amorphous SiO₂/largely crystalline HfO₂ with an oxide layer of 50% La and 50% Pr", "family": "dipole layers between amorphous silica and largely crystalline hafnia", "design": {"dopant": "Pr", "codopant": "La", "share": 50}, "added_cations_1e14_per_cm2": {"La": 3.63, "Pr": 3.63}, "method": "Learned potentials made this structure. NEP89 quenched the two films, and PET-MAD relaxed them, and then, with every mass set to 25 u, melted the middle of the stack at 5000 K, held it at 3200 K for 4.5 ps, cooled it to 1400 K in 9 ps and then to 100 K, and relaxed it. r²SCAN in our DFT code at 500 eV (PAW, Γ point, dipole correction) then relaxed it for up to 12 steps, towards 0.12 eV/Å. Atoms tagged 0 stayed where the potentials put them, and those tagged 2 moved as one body. The undoped stacks' and crystalline oxides' values were calculated beforehand in our DFT code, with the same PAW files. A threshold shift is the vacuum step of a blank, which is the same stack with a layer of HfO₂, less this stack's. The learned potential is poor for open 4f shells, so it melted La in place of Pr, and only the DFT relaxation tells the two apart. There Pr is trivalent, with its 4f electrons held in the core, so their levels are left out of the gap.", "check_against_measurements": "This method missed its check: for six elements, differences between mean shifts were 0.32 V off, where 0.25 was allowed and predicting no change gives 0.44. That supports a large change's direction, and not its size. The other quantities are unchecked. No measured shift was compared for Pr.", "limits": "There is no silicon channel, gate metal or fixed charge, and the layer was put at the interface by hand. The potentials have no explicit long-range electrostatics. PET-MAD's energies favour large dipoles more than r²SCAN's do, so it probably exaggerates differences between layers. The slab's free faces can set its gap. The melt's height is fixed by an assumed volume for each oxide, which the added thickness mostly repeats.", "note": "This is one small glass. Its step scatters from glass to glass by 0.6 to 1.2 V, depending on the layer, so only the mean of many is a prediction. A state's shares are as our DFT code divides it among the atoms, and another division would give other shares.", "caution": "Some of these results are doubtful; see the notes after them.", "zero_of_the_shifts": "The blank only adds HfO₂ to HfO₂, which should shift nothing, yet its vacuum step lies 0.26 ± 0.05 V from that of the stack with no layer, for an unknown cause. So the zero of these shifts is unsure by about that much, and those from the blank were mostly more negative than the measured ones.", "threshold_shift_of_all_cells_V": {"mean": -0.665, "standard_error": 0.074, "cells": 126, "mean_from_the_stack_with_no_layer": -0.4}, "r2SCAN": {"vacuum_step_hafnia_less_silica_eV": -0.223, "slab_gap_eV": 4.165, "highest_filled_state_shares": {"O": 0.95, "Si": 0.0, "Hf": 0.05, "Pr": 0.0, "La": 0.0}, "lowest_empty_state_shares": {"O": 0.64, "Si": 0.12, "Hf": 0.04, "Pr": 0.17, "La": 0.02}, "threshold_shift_V": -1.321, "largest_force_left_eV_per_angstrom": 0.354, "dopants": {"La": {"effective_coordination_number": 6.85, "oxygen_bond_angstrom": 2.511, "share_of_its_oxygens_on_Si": 0.55, "share_of_its_oxygens_on_Hf": 0.59}, "Pr": {"effective_coordination_number": 5.31, "oxygen_bond_angstrom": 2.399, "share_of_its_oxygens_on_Si": 0.6, "share_of_its_oxygens_on_Hf": 0.55}}, "Si_O_Si_bridges": 38, "oxygens_on_one_Si": 20, "O_O_bonds": 0}, "structure_from_the_learned_potentials": {"cell_angstrom": [10.5, 10.5, 30.0], "elements": "O Si Si Si O O O Si O O O O O O O Si O O Si Si O O Si O O Si O O Si O Si O Si O Si O O O Si O O O O O Si Si O O O Si O O O O Si O O Si O O O O O Si O Si O Si Si Si O O O O O Hf O Hf O O Hf Hf Hf Hf Hf O O O Hf O O O O Hf O Hf O O O O O O O O O O O O O Hf O Hf Hf O Hf Hf O O O O Hf Hf O O O Hf O O Hf O Hf Hf Hf O O O Hf O O O O Hf O O Pr O O La O O O La Pr O La O O O O O Pr La O Pr", "tags": "11101010011010101100010010001110100001111110111101101010100001010011101011112111111121212122222122121222122212212221111121112221112222112212212111111111111111111111", "positions_angstrom": [[1.49, 5.229, 13.857], [7.714, 8.621, 10.426], [2.059, 5.394, 10.701], [6.634, 8.382, 7.726], [2.076, 8.312, 14.28], [3.826, 2.789, 9.041], [7.06, 8.768, 11.901], [9.465, 2.589, 8.493], [0.504, 2.255, 8.03], [0.542, 5.988, 11.067], [2.052, 6.241, 9.28], [0.215, 10.23, 7.987], [7.89, 7.009, 10.126], [9.564, 5.928, 6.306], [6.999, 2.406, 11.266], [0.152, 10.073, 6.352], [5.234, 10.229, 13.196], [4.641, 3.816, 11.615], [8.408, 1.641, 6.057], [4.251, 2.934, 7.501], [5.741, 6.997, 7.728], [3.01, 6.345, 16.395], [5.97, 5.375, 7.648], [7.142, 5.053, 6.585], [5.976, 5.992, 11.448], [5.689, 0.572, 6.319], [8.088, 7.968, 7.182], [10.138, 7.206, 8.616], [0.136, 9.851, 10.902], [1.36, 1.954, 14.306], [7.123, 5.59, 10.377], [8.391, 1.663, 7.691], [3.601, 2.922, 10.654], [6.766, 9.087, 9.168], [2.854, 0.858, 6.364], [1.548, 0.157, 5.692], [4.211, 0.313, 5.649], [1.004, 0.597, 10.188], [0.721, 7.091, 9.773], [4.594, 5.725, 13.692], [2.19, 3.781, 10.725], [7.139, 9.015, 14.707], [3.773, 1.558, 11.519], [4.683, 4.481, 7.202], [6.808, 9.638, 13.262], [0.967, 8.602, 15.479], [8.128, 1.151, 16.747], [9.323, 2.418, 10.068], [3.076, 2.492, 6.439], [8.467, 3.03, 11.296], [4.803, 2.216, 17.322], [6.43, 4.784, 9.084], [1.006, 8.516, 10.462], [9.149, 4.119, 8.097], [4.66, 5.386, 12.139], [2.651, 0.53, 7.975], [0.128, 7.258, 15.855], [9.586, 7.378, 7.083], [9.504, 0.503, 5.658], [8.792, 3.213, 5.658], [6.974, 1.133, 5.468], [10.384, 9.76, 15.247], [6.045, 9.573, 6.813], [3.304, 9.123, 17.492], [5.433, 1.809, 7.355], [8.686, 4.574, 6.603], [1.836, 9.001, 16.817], [2.296, 1.989, 15.661], [4.212, 3.732, 17.068], [1.196, 0.878, 8.608], [8.247, 4.67, 11.099], [10.424, 8.464, 6.186], [8.447, 2.615, 20.859], [1.261, 2.661, 20.859], [7.55, 0.591, 13.163], [6.564, 9.272, 20.365], [10.152, 1.313, 22.717], [8.295, 6.565, 19.298], [4.606, 8.922, 16.587], [6.545, 5.404, 19.193], [4.94, 1.45, 19.256], [10.112, 3.984, 20.32], [10.169, 9.172, 20.309], [8.356, 1.176, 18.867], [6.652, 5.092, 24.105], [4.904, 7.961, 20.86], [4.904, 9.044, 24.47], [4.952, 2.967, 20.773], [4.904, 7.676, 22.999], [5.83, 2.388, 14.357], [3.148, 3.842, 22.52], [6.652, 6.56, 22.711], [10.156, 3.842, 22.522], [10.152, 5.091, 24.108], [3.15, 1.313, 22.714], [5.754, 1.701, 12.62], [4.9, 3.795, 24.47], [1.405, 9.041, 24.471], [3.71, 4.539, 18.455], [10.151, 6.561, 22.715], [7.804, 6.464, 17.008], [1.404, 3.794, 24.482], [1.402, 0.984, 24.532], [8.402, 0.987, 24.531], [4.82, 0.011, 20.679], [8.399, 6.239, 24.529], [6.659, 3.84, 22.522], [4.903, 0.985, 24.524], [3.228, 7.924, 18.661], [4.903, 2.426, 22.998], [6.66, 9.089, 22.516], [1.155, 1.292, 18.894], [1.402, 7.676, 22.997], [1.401, 6.238, 24.529], [8.403, 7.678, 22.997], [2.864, 6.38, 14.501], [8.354, 10.362, 20.442], [9.223, 3.76, 15.226], [1.408, 5.062, 20.028], [9.906, 7.828, 18.746], [10.152, 10.338, 24.102], [3.159, 9.124, 20.429], [6.444, 0.164, 18.678], [9.627, 5.109, 18.566], [3.154, 6.562, 22.715], [6.655, 10.341, 24.101], [10.154, 9.09, 22.515], [6.941, 8.107, 18.754], [6.88, 3.928, 20.486], [8.5, 5.181, 20.832], [1.402, 2.429, 23.006], [8.404, 2.43, 23.004], [3.152, 10.337, 24.101], [8.408, 3.796, 24.481], [10.022, 2.521, 18.851], [1.414, 7.934, 20.843], [3.151, 5.09, 24.106], [6.656, 1.312, 22.712], [8.402, 7.886, 20.896], [4.904, 6.238, 24.532], [8.406, 9.044, 24.472], [2.932, 3.807, 20.34], [3.152, 9.089, 22.514], [2.998, 2.189, 19.228], [2.483, 0.143, 13.165], [3.39, 0.836, 15.236], [6.849, 2.688, 18.892], [1.253, 6.422, 18.099], [9.345, 2.942, 12.63], [0.301, 10.205, 12.443], [9.107, 9.475, 10.425], [8.607, 8.592, 16.653], [9.879, 5.046, 13.585], [2.993, 3.453, 15.996], [5.244, 6.691, 17.668], [3.408, 10.388, 18.499], [10.051, 10.443, 18.584], [1.43, 10.37, 20.332], [3.265, 6.037, 11.571], [5.457, 4.622, 16.538], [7.809, 4.117, 16.936], [9.496, 1.421, 14.585], [1.397, 1.56, 16.924], [5.722, 0.56, 15.899]]}, "structure_after_r2SCAN": {"cell_angstrom": [10.5, 10.5, 30.0], "elements": "O Si Si Si O O O Si O O O O O O O Si O O Si Si O O Si O O Si O O Si O Si O Si O Si O O O Si O O O O O Si Si O O O Si O O O O Si O O Si O O O O O Si O Si O Si Si Si O O O O O Hf O Hf O O Hf Hf Hf Hf Hf O O O Hf O O O O Hf O Hf O O O O O O O O O O O O O Hf O Hf Hf O Hf Hf O O O O Hf Hf O O O Hf O O Hf O Hf Hf Hf O O O Hf O O O O Hf O O Pr O O La O O O La Pr O La O O O O O Pr La O Pr", "tags": "11101010011010101100010010001110100001111110111101101010100001010011101011112111111121212122222122121222122212212221111121112221112222112212212111111111111111111111", "positions_angstrom": [[1.542, 4.866, 13.315], [7.697, 8.527, 10.38], [1.972, 5.355, 10.82], [6.634, 8.382, 7.726], [1.729, 8.022, 13.842], [3.826, 2.789, 9.041], [6.957, 8.556, 11.807], [9.465, 2.589, 8.493], [0.504, 2.255, 8.03], [0.451, 5.997, 11.079], [2.023, 6.158, 9.347], [0.215, 10.23, 7.987], [7.909, 6.932, 10.043], [9.564, 5.928, 6.306], [6.871, 2.306, 11.187], [0.152, 10.073, 6.352], [5.014, 10.105, 12.982], [4.622, 3.826, 11.56], [8.408, 1.641, 6.057], [4.251, 2.934, 7.501], [5.741, 6.997, 7.728], [2.528, 5.961, 15.992], [5.97, 5.375, 7.648], [7.142, 5.053, 6.585], [5.954, 6.006, 11.391], [5.689, 0.572, 6.319], [8.088, 7.968, 7.182], [10.138, 7.206, 8.616], [0.073, 9.784, 10.825], [1.132, 1.645, 13.944], [7.121, 5.552, 10.372], [8.391, 1.663, 7.691], [3.572, 2.924, 10.648], [6.766, 9.087, 9.168], [2.854, 0.858, 6.364], [1.548, 0.157, 5.692], [4.211, 0.313, 5.649], [0.99, 0.558, 10.181], [0.717, 7.045, 9.772], [4.587, 5.649, 13.651], [2.157, 3.755, 10.718], [6.656, 8.75, 14.548], [3.728, 1.548, 11.489], [4.683, 4.481, 7.202], [6.545, 9.435, 13.106], [0.494, 8.121, 14.938], [7.675, 0.377, 16.43], [9.274, 2.369, 10.047], [3.076, 2.492, 6.439], [8.342, 2.918, 11.249], [4.398, 1.863, 17.128], [6.43, 4.784, 9.084], [1.023, 8.502, 10.401], [9.149, 4.119, 8.097], [4.658, 5.382, 12.084], [2.651, 0.53, 7.975], [-0.233, 6.667, 15.172], [9.586, 7.378, 7.083], [9.504, 0.503, 5.658], [8.792, 3.213, 5.658], [6.974, 1.133, 5.468], [9.81, 9.187, 14.798], [6.045, 9.573, 6.813], [2.678, 8.625, 17.061], [5.433, 1.809, 7.355], [8.686, 4.574, 6.603], [1.233, 8.524, 16.356], [1.89, 1.572, 15.382], [3.708, 3.33, 16.85], [1.196, 0.878, 8.608], [8.177, 4.577, 11.12], [10.424, 8.464, 6.186], [7.864, 2.023, 20.445], [0.709, 2.107, 20.458], [7.371, 0.335, 12.988], [6.0, 8.772, 19.971], [9.573, 0.723, 22.282], [7.76, 6.02, 18.836], [4.041, 8.512, 16.234], [5.926, 5.017, 18.897], [4.103, 0.814, 18.924], [9.536, 3.417, 19.888], [9.598, 8.602, 19.898], [7.825, 0.706, 18.51], [6.073, 4.502, 23.67], [4.338, 7.373, 20.386], [4.324, 8.454, 24.035], [4.399, 2.36, 20.276], [4.324, 7.086, 22.564], [5.904, 2.171, 14.397], [2.569, 3.251, 22.084], [6.073, 5.969, 22.276], [9.576, 3.251, 22.087], [9.572, 4.5, 23.673], [2.571, 0.722, 22.279], [5.704, 1.589, 12.61], [4.32, 3.204, 24.035], [0.826, 8.45, 24.036], [3.156, 4.166, 18.183], [9.572, 5.97, 22.28], [7.291, 6.02, 16.67], [0.825, 3.204, 24.047], [0.822, 0.393, 24.097], [7.823, 0.397, 24.096], [4.157, -0.601, 20.317], [7.819, 5.648, 24.094], [6.08, 3.249, 22.087], [4.324, 0.395, 24.089], [2.598, 7.434, 18.217], [4.323, 1.836, 22.563], [6.08, 8.499, 22.081], [0.597, 0.698, 18.454], [0.822, 7.085, 22.562], [0.822, 5.647, 24.094], [7.824, 7.087, 22.562], [2.681, 6.159, 14.126], [7.792, 9.817, 20.034], [9.114, 3.378, 15.15], [0.806, 4.536, 19.642], [9.427, 7.262, 18.325], [9.573, 9.747, 23.667], [2.54, 8.499, 20.035], [5.815, -0.154, 18.372], [9.098, 4.566, 18.149], [2.575, 5.971, 22.28], [6.075, 9.75, 23.666], [9.575, 8.5, 22.08], [6.461, 7.745, 18.311], [6.328, 3.407, 20.001], [7.937, 4.61, 20.383], [0.822, 1.838, 22.571], [7.825, 1.84, 22.569], [2.572, 9.747, 23.666], [7.828, 3.205, 24.046], [9.532, 1.941, 18.45], [0.838, 7.354, 20.428], [2.572, 4.499, 23.671], [6.076, 0.721, 22.276], [7.841, 7.328, 20.456], [4.325, 5.647, 24.097], [7.826, 8.454, 24.037], [2.321, 3.323, 19.956], [2.572, 8.499, 22.079], [2.32, 1.791, 18.694], [2.394, -0.042, 12.858], [3.093, 0.526, 15.008], [6.74, 2.473, 18.257], [0.707, 5.773, 17.622], [9.158, 2.719, 12.586], [0.149, 10.106, 12.363], [9.066, 9.394, 10.347], [8.208, 8.27, 16.368], [9.846, 4.761, 13.583], [2.445, 3.022, 15.862], [4.724, 6.293, 17.363], [2.715, 9.913, 18.07], [9.487, 9.859, 18.176], [0.864, 9.81, 19.928], [3.25, 6.068, 11.571], [4.856, 4.257, 16.218], [7.208, 3.704, 16.371], [9.306, 1.079, 14.409], [0.806, 0.989, 16.427], [5.365, 0.102, 15.79]]}, "notes_on_the_results": {"known_limit": "Where our DFT code holds a lanthanide's 4f shell in the core, it uses pslibrary's PAW files with an added f projector. That projector was set by agreement with VASP, so a repeat in VASP isn't wholly independent. "}, "run_times": ["melt and quench of 2 cells with the learned potential PET-MAD, 64 runs (164 atoms): 2,612 to 6,873 s each on 4 vCPUs (AMD EPYC, Intel Xeon).", "r²SCAN relaxation in our DFT code, 126 runs (164 atoms): 172 to 1,145 s each on 16 vCPUs (AMD EPYC, Intel Xeon).", "HSE06 single point in our DFT code, 4 runs (164 atoms): 485 to 807 s each on 16 vCPUs (AMD EPYC, Intel Xeon)."]}